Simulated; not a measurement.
{"formula": "CuMoTeO6", "space_group": "P2_12_12", "property": "Bader charges", "method": {"name": "r²SCAN+U+rVV10 (U = 3 eV on Cu and 2.7 eV on Mo), with Bader's analysis of the density", "program": "our DFT code", "known_error": "In our tests on over 100 crystals, our DFT code's and VASP's mean charges of an element differed by 0.01 e in the median, and by about 0.3 e at most, in perchlorates, where our DFT code's match a calculation with all the electrons."}, "notes": ["Sites are numbered by element in the order of the structure's list, and are given only where an element's atoms differ by 0.05 e or more.", "A Bader charge is not an oxidation state: in a salt it's usually smaller, and in an alloy it also counts how the atoms share the space.", "Our own script averages the atoms' charges, and gives any maximum of the density on a bond between two like atoms of a non-metal or metalloid to those atoms.", "The values leave out spin–orbit coupling.", "The remaining notes are on the crystal's structure and ground state.", "In our tests on ten oxides and oxychlorides of divalent Cu, the gap in r²SCAN with a U missed measured ones by 0.4 eV on average, and was from 1.0 too narrow to 0.4 too wide.", "r²SCAN+U+rVV10 can choose the wrong magnetic order, or give one to a crystal that really has none."], "caution": "The crystal's structure or ground state is in some doubt; see the notes after the results.", "values": {"mean_charges_e": {"Cu": 1.32, "Mo": 2.75, "Te": 2.46, "O": -1.09}, "charges_of_unlike_sites_e": {"O1": -0.9, "O2": -1.15, "O3": -1.22}, "mean_basin_volumes_Å3": {"Cu": 9.1, "Mo": 10.1, "Te": 15.6, "O": 13.4}}, "structure": {"cell": {"a": 4.909, "b": 5.383, "c": 8.714}, "sites": [["Cu", "2a", 0, 0, 0.0293], ["Mo", "2b", 0, 0.5, 0.6964], ["Te", "2b", 0, 0.5, 0.2481], ["O", "4c", 0.1415, 0.2856, 0.576], ["O", "4c", 0.2158, 0.1641, 0.2022], ["O", "4c", 0.2512, 0.1571, 0.8868]], "relaxed_in": "r²SCAN+U+rVV10 (U = 3 eV on Cu and 2.7 eV on Mo)", "starting_structure": "a calculated one from the Open Quantum Materials Database"}, "ground_state": {"method": "r²SCAN+U+rVV10", "program": "our DFT code", "energy_above_hull_meV_per_atom": 22, "magnetic_order": "ferromagnetic", "kind_of_order_is_decided_in_this_method": false}, "notes_on_the_results": {"notes": ["The remaining notes are on the crystal's structure and ground state.", "The magnetic order is undecided, since the lowest states are too close to rank with confidence.", "The gap depends on the order: in r²SCAN+U+rVV10 and on the same k-points, another state, with opposed spins and no net moment, has a gap that is 0.06 eV wider."]}, "run_times": {"this_property": ["Our DFT code, r²SCAN+U+rVV10 single point with Bader charges (18 atoms, 200 k-points, spin-polarised): 54 s on 16 vCPUs (AMD EPYC)."]}}